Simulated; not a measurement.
{"formula": "EuRh2As2", "space_group": "I4/mmm", "property": "magnetic ground state among collinear orders", "method": {"name": "r²SCAN", "program": "dft", "known_error": "On compounds whose moments are Eu's in our tests, it told rightly whether a magnet has a net moment or is an antiferromagnet in 40 of 65, gave a net moment to 25 of the 51 antiferromagnets, and gave moments to all 6 that have no magnetic order. Its competing phases and elements may have used one too. Put on one zero, their energies agreed within 0.13 meV per atom in nine of ten, but about one magnetic run in fifty ended in another state."}, "notes": ["The moments are spins alone, and a site's is that within a sphere whose radius is about 0.4 of its atom's shortest bond.", "r²SCAN puts Eu's filled 4f levels too high, which narrows the gap of a compound of divalent Eu or closes it, and its volume can be 5% too small.", "r²SCAN can choose the wrong magnetic order in a metal."], "caution": "Some of these results are doubtful; see the notes after them.", "structure": {"cell": {"a": 4.006, "c": 11.918}, "sites": [["Eu", "2a", 0, 0, 0], ["Rh", "4d", 0, 0.5, 0.25], ["As", "4e", 0, 0, 0.3678]], "relaxed_in": "r²SCAN", "starting_structure": "a calculated one from the Materials Project"}, "values": {"magnetic_order": "antiferromagnetic", "kind_of_order_is_decided_in_this_method": true, "net_moment_μB_per_formula_unit": 0.0, "site_moments_μB": {"Eu": [6.87, -6.87]}, "list_of_orders": [{"order": "the ground state's order (spins opposed in none of the Eu–Eu pairs at 4.02 Å and all at 6.56 Å)", "energy_meV_per_magnetic_atom": -21}, {"order": "parallel spins", "energy_meV_per_magnetic_atom": 0}, {"order": "spins opposed in all of the Eu–Eu pairs at 4.02 Å and half at 6.56 Å", "energy_meV_per_magnetic_atom": 7.9}, {"order": "spins opposed in half of the Eu–Eu pairs at 4.02 Å and half at 6.56 Å", "energy_meV_per_magnetic_atom": 12.9}]}, "measured": ["The measured magnetic order of its Eu atoms is antiferromagnetic, with ferromagnetic planes stacked antiparallel or nearly so, by magnetic susceptibility, on a single crystal, at low temperature (Singh et al., arXiv:0902.0352, 2009).", "A real order can be non-collinear, or repeat over a longer distance than any of the few arrangements that are calculated."], "ground_state": {"method": "r²SCAN", "program": "dft", "energy_above_hull_meV_per_atom": 0}, "notes_on_the_results": {"notes": ["By their coarse meshes of k-points, the list's energies can be several meV off.", "Spins are parallel out to 5.67 Å, and opposed in all of the Eu–Eu pairs at 6.60 Å and in none at 8.01 Å. The spins form alternating (001) layers, 6.0 Å apart.", "This is the lowest state found from four collinear starts. The list's distances and energies, per Eu, are from rougher runs with fewer k-points, on the structure relaxed from parallel spins. With the two compared states relaxed and with the full k-points, this state lies 26 meV per Eu below parallel spins."]}}